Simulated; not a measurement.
{"formula": "Sr4ZnRe2O12", "space_group": "R-3m", "property": "phonon spectrum", "method": {"name": "harmonic phonons by finite displacements in r²SCAN", "program": "Our DFT code for the forces and phonopy 4.13 for the interpolation, with our own scripts for the force constants and sums", "known_error": "In our tests of r²SCAN, 11 of 136 crystals with a measured structure had an imaginary mode, and in 7 crystals whose lowest mode was at 20i to 73i cm⁻¹, VASP's lay within 9 cm⁻¹ of it."}, "notes": ["The force constants are from frozen waves at 4 distinct wavevectors, on a superlattice that is at least 11 Å across.", "The LO–TO splitting is from Born charges and ε∞ found by perturbation theory in our DFT code with r²SCAN.", "The zone's boundary is listed only where a wave doubles the cell.", "The dispersion's lines are in the reciprocal axes of the conventional cell, and run from Γ up to the wave that doubles the primitive cell. A point with * is interpolated, which is least sure for the lowest branches, and can make a real mode imaginary. At ζ = 0 the longitudinal modes have their shift for that direction.", "A negative frequency is an imaginary one.", "Wavevectors q are in the reciprocal axes of the conventional cell.", "The values leave out spin–orbit coupling.", "The remaining notes are on the crystal's structure and ground state.", "The gap of an oxide of Zn, Cd, In or tetravalent Sn in r²SCAN is often half the real one."], "caution": "Some of these results are doubtful; see the notes after them.", "structure": {"cell": {"a": 5.545, "c": 26.838}, "sites": [["Sr", "6c", 0, 0, 0.1318], ["Sr", "6c", 0, 0, 0.2922], ["Zn", "3a", 0, 0, 0], ["Re", "6c", 0, 0, 0.4213], ["O", "18h", 0.1582, 0.8418, 0.6227], ["O", "18h", 0.1622, 0.8378, 0.4566]], "relaxed_in": "r²SCAN", "starting_structure": "a calculated one from the Materials Cloud three-dimensional crystals database, as copied in the data set Massive Atomic Diversity"}, "values": {"has_imaginary_modes": true, "most_imaginary_frequency_cm-1": -107, "most_imaginary_at": "Γ", "highest_frequency_cm-1": 868, "optical_frequencies_at_gamma_cm-1": [-107, -62, -62, 80, 80, 94, 94, 95, 97, 102, 108, 108, 116, 116, 118, 128, 128, 130, 130, 131, 158, 172, 192, 192, 213, 215, 234, 234, 250, 250, 297, 297, 308, 317, 317, 424, 445, 445, 451, 451, 458, 458, 546, 546, 629, 629, 661, 684, 684, 699, 699, 794, 860, 867], "frequencies_at_zone_boundary_cm-1": {"q = (0, 0, 3/2)": [-80, -80, -63, -45, 33, 33, 56, 56, 84, 104, 104, 104, 105, 111, 115, 115, 121, 121, 121, 121, 131, 131, 132, 160, 194, 194, 196, 202, 211, 211, 233, 258, 258, 301, 301, 325, 325, 414, 420, 437, 437, 451, 456, 456, 467, 545, 545, 630, 630, 685, 685, 698, 698, 770, 799, 864, 868], "q = (1/2, 0, 1/2)": [-64, 67, 72, 72, 77, 79, 85, 89, 94, 99, 102, 108, 110, 113, 119, 121, 127, 147, 149, 151, 157, 167, 196, 198, 198, 199, 199, 219, 221, 241, 250, 265, 279, 324, 335, 361, 373, 410, 420, 422, 427, 427, 448, 463, 475, 550, 578, 619, 625, 663, 682, 704, 752, 754, 809, 847, 854], "q = (0, 1/2, 1)": [-49, 73, 74, 75, 78, 84, 87, 91, 92, 93, 97, 106, 108, 111, 123, 124, 129, 130, 148, 151, 162, 166, 168, 195, 195, 196, 204, 216, 230, 249, 256, 274, 278, 336, 342, 356, 365, 402, 414, 427, 433, 436, 438, 469, 471, 550, 618, 619, 625, 632, 682, 704, 744, 775, 795, 850, 852]}, "dispersion_cm-1": {"(ζ, 0, 0)": {"ζ = 0": [-107, -62, -62, 0, 0, 0, 80, 87, 94, 94, 95, 97, 102, 108, 108, 116, 118, 128, 128, 130, 130, 131, 154, 158, 172, 192, 213, 215, 230, 234, 234, 250, 251, 297, 308, 317, 317, 419, 424, 445, 446, 451, 451, 458, 458, 546, 546, 629, 650, 661, 684, 684, 699, 793, 794, 860, 867], "ζ = 3/4*": [-78, 29, 53, 55, 73, 78, 79, 92, 96, 99, 103, 103, 109, 115, 115, 123, 125, 126, 129, 133, 138, 148, 150, 163, 195, 199, 212, 219, 224, 227, 238, 261, 290, 308, 320, 333, 340, 410, 413, 433, 441, 445, 452, 458, 469, 547, 570, 628, 630, 660, 683, 702, 718, 773, 799, 857, 861], "ζ = 3/2": [-49, 73, 74, 75, 78, 84, 87, 91, 92, 93, 97, 106, 108, 111, 123, 124, 129, 130, 148, 151, 162, 166, 168, 195, 195, 196, 204, 216, 230, 249, 256, 274, 278, 336, 342, 356, 365, 402, 414, 427, 433, 436, 438, 469, 471, 550, 618, 619, 625, 632, 682, 704, 744, 775, 795, 850, 852]}, "(ζ, ζ, 0)": {"ζ = 0": [-107, -62, -62, 0, 0, 0, 80, 87, 94, 94, 95, 97, 102, 108, 108, 116, 118, 128, 128, 130, 130, 131, 154, 158, 172, 192, 213, 215, 230, 234, 234, 250, 251, 297, 308, 317, 317, 419, 424, 445, 446, 451, 451, 458, 458, 546, 546, 629, 650, 661, 684, 684, 699, 793, 794, 860, 867], "ζ = 1/3*": [68, 73, 74, 81, 82, 88, 92, 98, 100, 100, 101, 106, 111, 114, 119, 126, 135, 136, 151, 155, 157, 159, 178, 190, 198, 201, 210, 212, 241, 265, 270, 275, 287, 323, 346, 357, 372, 375, 398, 418, 436, 446, 451, 466, 469, 563, 576, 620, 627, 652, 691, 693, 763, 780, 782, 847, 850], "ζ = 1/2": [-49, 73, 74, 75, 78, 84, 87, 91, 92, 93, 97, 106, 108, 111, 123, 124, 129, 130, 148, 151, 162, 166, 168, 195, 195, 196, 204, 216, 230, 249, 256, 274, 278, 336, 342, 356, 365, 402, 414, 427, 433, 436, 438, 469, 471, 550, 618, 619, 625, 632, 682, 704, 744, 775, 795, 850, 852]}, "(0, 0, ζ)": {"ζ = 0": [-107, -62, -62, 0, 0, 0, 80, 80, 94, 94, 95, 97, 108, 108, 116, 116, 118, 128, 128, 130, 130, 130, 147, 158, 172, 192, 192, 213, 229, 234, 234, 250, 250, 297, 297, 317, 317, 408, 424, 445, 445, 451, 451, 458, 461, 546, 546, 629, 629, 684, 684, 699, 699, 775, 793, 865, 867], "ζ = 3/4*": [-96, -72, -72, 25, 25, 50, 67, 67, 70, 97, 102, 102, 111, 111, 113, 116, 116, 127, 127, 129, 130, 130, 138, 158, 183, 193, 193, 210, 221, 221, 231, 256, 256, 299, 299, 322, 322, 411, 423, 440, 440, 454, 454, 454, 465, 545, 545, 630, 630, 684, 684, 699, 699, 772, 796, 864, 868], "ζ = 3/2": [-80, -80, -63, -45, 33, 33, 56, 56, 84, 104, 104, 104, 105, 111, 115, 115, 121, 121, 121, 121, 131, 131, 132, 160, 194, 194, 196, 202, 211, 211, 233, 258, 258, 301, 301, 325, 325, 414, 420, 437, 437, 451, 456, 456, 467, 545, 545, 630, 630, 685, 685, 698, 698, 770, 799, 864, 868]}}, "density_of_states": {"bin_width_cm-1": 50, "percent_of_modes": [1, 14, 19, 8, 8, 5, 5, 3, 9, 4, 1, 3, 4, 4, 2, 4, 1, 3], "percent_imaginary": 1.8}, "mean_frequency_cm-1": null, "zero_point_energy_meV_per_atom": null, "vibrational_entropy_J_per_K_mol_atoms": null, "isochoric_heat_capacity_J_per_K_mol_atoms": null}, "ground_state": {"method": "r²SCAN", "program": "our DFT code", "energy_above_hull_meV_per_atom": 7, "magnetic_order": "none"}, "notes_on_the_results": {"notes": ["There are imaginary modes at 4 of the 4 wavevectors that were calculated. The lowest calculated mode is 107i cm⁻¹ at Γ. It has 100% of its kinetic energy on O, and moves the atoms mostly perpendicular to c. O moves furthest. So the crystal would distort at 0 K, unless zero-point motion prevents it. Heat can make such a structure stable, which harmonic phonons can't show.", "The optical frequencies at Γ are without the shift of the longitudinal modes, which takes none above the highest.", "The sums over the modes don't count as values, since they need every mode to be real. With every imaginary mode, which is 1.8% of all, taken as a real one of the same size, the sums over the zone give a mean frequency of 316 cm⁻¹, a zero-point energy of 58.7 meV per atom, and at 298 K an entropy of 25.2 and a heat capacity of 19.9 J/(K·mol of atoms). The lowest gap in the spectrum runs from 475 to 545 cm⁻¹."]}, "run_times": {"this_property": ["Our DFT code, r²SCAN single point (19 atoms, 128 k-points): 15 s on 4 vCPUs (AMD EPYC).", "Our DFT code, r²SCAN single point, 60 runs: from 12 s (19 atoms, 128 k-points) to 38 s (38 atoms, 64 k-points) on 16 vCPUs (AMD EPYC), summing to 26 min.", "Our DFT code, r²SCAN DFPT permittivity and Born charges with their ground state (19 atoms, 64 k-points, further k-points of its own for the field's response): 16 s on 16 vCPUs (AMD EPYC).", "phonopy, phonon spectrum and thermal properties from given force constants (19 atoms): 6 s on 4 vCPUs (AMD EPYC).", "phonopy, phonon density of states from given force constants (19 atoms): 3 s on 4 vCPUs (AMD EPYC).", "phonopy, phonon dispersion from given force constants (19 atoms): 2 s on 4 vCPUs (AMD EPYC).", "Together these used 7.0 vCPU-hours."]}}